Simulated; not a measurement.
{"formula": "In8Ga5Sn", "space_group": "I-4", "property": "electric field gradients and quadrupole couplings", "method": {"name": "r²SCAN", "program": "dft", "known_error": "In our tests on 74 crystals, 83 quadrupole couplings of various elements lay typically 10% from the measured ones, and within 25% four times in five, though small ones can be far off."}, "notes": ["The gradients are for atoms at rest. Vzz is the tensor's principal value of largest size. A coupling is the size of eQVzz/h, for the isotope's tabulated quadrupole moment Q (Stone, IAEA, INDC(NDS)-0833, 2021). A site's number counts its element's sites in the structure's order.", "Spin–orbit coupling is left out, which can move the gradients at and beside In and Sn. In our tests it moved some heavy elements' by next to nothing, and Bi's in Bi₂Se₃ by over half.", "The remaining notes are on the crystal's structure and ground state.", "r²SCAN puts grey tin, the reference for Sn, about 0.1 eV per atom too far below white tin, the metal (against the real difference in Mehl et al., arXiv:2010.07168). So a metal's formation energy can be about 0.1 eV too high for each Sn atom, as our fit to measured intermetallics also finds, with a wide scatter. That changes its energy above the hull only where elemental Sn is a competing phase."], "caution": "Some of these results are doubtful; see the notes after them.", "structure": {"cell": {"a": 8.776, "c": 8.821}, "sites": [["In", "8g", 0.0776, 0.325, 0.9412], ["In", "8g", 0.0838, 0.1606, 0.2946], ["Ga", "2a", 0, 0, 0], ["Ga", "8g", 0.1324, 0.2478, 0.6158], ["Sn", "2c", 0, 0.5, 0.25]], "relaxed_in": "r²SCAN", "starting_structure": "a calculated one from the Alexandria database"}, "values": {"sites": {"In1": {"Vzz_1e21_V_per_m2": -2.17, "asymmetry": 0.1, "isotope": "115In", "quadrupole_coupling_size_MHz": 40.5, "highest_NQR_line_MHz": 6.75}, "In2": {"Vzz_1e21_V_per_m2": -1.17, "asymmetry": 0.51, "isotope": "115In", "quadrupole_coupling_size_MHz": 21.8, "highest_NQR_line_MHz": 3.56}, "Ga1": {"Vzz_1e21_V_per_m2": 0.7, "asymmetry": 0.0, "Vzz_axis": "along c", "isotope": "69Ga", "quadrupole_coupling_size_MHz": 2.9, "highest_NQR_line_MHz": 1.45}, "Ga2": {"Vzz_1e21_V_per_m2": 1.41, "asymmetry": 0.74, "Vzz_axis": "towards a neighbouring In", "isotope": "69Ga", "quadrupole_coupling_size_MHz": 5.84, "highest_NQR_line_MHz": 3.17}, "Sn": {"Vzz_1e21_V_per_m2": 2.55, "asymmetry": 0.0}}}, "ground_state": {"method": "r²SCAN", "program": "dft", "energy_above_hull_meV_per_atom": 98, "magnetic_order": "none"}, "notes_on_the_results": {"notes": ["By Löwdin's projections, Ga1's p orbital along the axis of Vzz holds 0.61 electrons, and the two across it 0.64 each on average; Ga2's p orbital along the axis of Vzz holds 0.60 electrons, and the two across it 0.63 each on average. These counts move charge from anions to cations, so they compare only between sites with like neighbours, and to about 0.03 electron. In our tests an imbalance of under 0.2 electron followed the gradient poorly.", "At In1, In2 and Sn, a coarser mesh of k-points may change the gradient by up to a quarter, or by 0.04 × 10²¹ V/m² where it is small."]}, "run_times": {"this_property": ["r²SCAN single point with electric field gradients, 2 runs (14 atoms): 39 s (256 k-points) and 63 s (500 k-points) on 16 vCPUs (Intel Xeon).", "r²SCAN single point (14 atoms, 256 k-points): 31 s on 16 vCPUs (Intel Xeon).", "Together these used 35 vCPU-minutes."]}}